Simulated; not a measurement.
{"formula": "C16H11Cl3O5", "space_group": "P-1", "property": "band gap", "method": {"name": "HSE06, without phonons or spin–orbit coupling, but for the values that name the coupling", "program": "dft", "known_error": ""}, "notes": ["Coordinates of k are in the reciprocal axes of the conventional cell."], "values": {"band_gap_eV": 2.21, "gap_type": "indirect", "valence_top_at": "zone-boundary point k = (0.5, 0, 0.5)", "conduction_bottom_at": "zone-boundary point k = (0, 0.5, 0)", "least_direct_gap_eV": 2.38, "least_direct_gap_at": "zone-boundary point k = (0, 0.5, 0.5)", "band_gap_with_spin_orbit_eV": 2.21}, "structure": {"cell": {"a": 6.922, "b": 7.966, "c": 14.288, "alpha": 74.59, "beta": 80.69, "gamma": 88.94}, "sites": [["C", "2i", 0.0145, 0.1977, 0.3503], ["C", "2i", 0.0104, 0.7256, 0.4617], ["C", "2i", 0.0222, 0.6898, 0.369], ["C", "2i", 0.0253, 0.1578, 0.261], ["C", "2i", 0.1222, 0.849, 0.889], ["C", "2i", 0.1279, 0.8021, 0.7939], ["C", "2i", 0.1283, 0.2643, 0.6862], ["C", "2i", 0.15, 0.7173, 0.613], ["C", "2i", 0.1577, 0.1917, 0.5033], ["C", "2i", 0.166, 0.6787, 0.5186], ["C", "2i", 0.1742, 0.1467, 0.4082], ["C", "2i", 0.2894, 0.7181, 0.7584], ["C", "2i", 0.2926, 0.184, 0.6497], ["C", "2i", 0.301, 0.6721, 0.67], ["C", "2i", 0.3076, 0.1487, 0.5577], ["C", "2i", 0.4536, 0.6858, 0.138], ["H", "2i", -0.005, 0.062, 0.0994], ["H", "2i", 0.1162, 0.2917, 0.7572], ["H", "2i", 0.1529, 0.0919, 0.235], ["H", "2i", 0.261, 0.9102, 0.8908], ["H", "2i", 0.1013, 0.732, 0.9509], ["H", "2i", 0.2663, 0.5875, 0.3816], ["H", "2i", 0.4111, 0.6876, 0.7987], ["H", "2i", 0.4369, 0.0877, 0.53], ["H", "2i", 0.4597, 0.6485, 0.2161], ["H", "2i", 0.4428, 0.5692, 0.5771], ["H", "2i", 0.4666, 0.927, 0.324], ["O", "2i", 0.1757, 0.6099, 0.3325], ["O", "2i", 0.3157, 0.0656, 0.3806], ["O", "2i", 0.3163, 0.6038, 0.4868], ["O", "2i", 0.4341, 0.142, 0.705], ["O", "2i", 0.4574, 0.5851, 0.6424], ["Cl", "2i", 0.3198, 0.5232, 0.1103], ["Cl", "2i", 0.3016, 0.2939, 0.9264], ["Cl", "2i", 0.3359, 0.8874, 0.1097]], "relaxed_in": "r²SCAN+rVV10", "starting_structure": "a measured one from the Crystallography Open Database"}, "ground_state": {"method": "r²SCAN+rVV10", "program": "dft", "energy_above_hull_meV_per_atom": 233, "band_gap_eV": 1.58, "magnetic_order": "none"}, "notes_on_the_results": {"notes": ["Spin–orbit coupling doesn't change the gap in r²SCAN on this structure, and so is taken not to change HSE06's."]}, "run_times": {"this_property": ["HSE06 single point with band energies (70 atoms, 12 k-points, bands at 6 k-points): 59 s on 32 vCPUs (Intel Xeon).", "r²SCAN single point, 2 runs (70 atoms): 15 s (18 k-points) and 38 s (60 k-points) on 16 vCPUs (Intel Xeon).", "r²SCAN single point with band energies, 3 runs (70 atoms, 18 k-points): from 14 s (bands at 15 k-points) to 59 s (bands at 94 k-points) on 16 vCPUs (Intel Xeon), summing to 1.9 min.", "r²SCAN+SOC single point with band energies (70 atoms, 18 k-points, with a search for the band edges over many further k-points): 58 s on 16 vCPUs (Intel Xeon).", "Together these used 91 vCPU-minutes.", "Of these, the runs added for a study of the band edges with spin–orbit coupling (methods run: r²SCAN, r²SCAN+SOC) used 59 vCPU-minutes.", "A calculation may also rest on runs that weren't added for it."]}}